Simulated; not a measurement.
{"formula": "Cu3FeO6", "space_group": "Cmmm", "property": "band gap", "method": {"name": "HSE06, without phonons or spin–orbit coupling", "program": "dft", "known_error": "In our tests on 44 magnetic insulators of 3d metals, HSE06 missed the measured gap, mostly an edge of absorption, by 0.7 eV on average, and was usually too wide."}, "notes": ["Whether the gap is direct is judged in the zone of the magnetic cell, which is twice as large as the crystal's primitive cell and folds its bands.", "HSE06 can hold up moments and open a false gap in a compound that is really a metal, as many with one d electron or a mixed valence are.", "The remaining notes are on the crystal's structure and ground state.", "r²SCAN+U can choose the wrong magnetic order, or give one to a crystal that really has none."], "caution": "The crystal's structure or ground state is in some doubt; see the notes after the results.", "structure": {"cell": {"a": 6.777, "b": 9.527, "c": 3.049}, "sites": [["Cu", "2a", 0, 0, 0], ["Cu", "4f", 0.25, 0.25, 0.5], ["Fe", "2b", 0.5, 0, 0], ["O", "4j", 0, 0.3599, 0.5], ["O", "8p", 0.1965, 0.1265, 0]], "relaxed_in": "r²SCAN+U (U = 2.5 eV on Fe)", "starting_structure": "a calculated one from the Alexandria database"}, "values": {"band_gap_eV": 1.84, "gap_type": "direct", "least_direct_gap_eV": 1.84, "sizes_of_the_largest_moments_within_atomic_spheres_μB": {"Fe": 4.03, "Cu": 1.07, "O": 0.26}}, "ground_state": {"method": "r²SCAN+U", "program": "dft", "energy_above_hull_meV_per_atom": 71, "band_gap_eV": 0.47, "magnetic_order": "antiferromagnetic"}, "notes_on_the_results": {"notes": ["The remaining notes are on the crystal's structure and ground state.", "In its magnetic order, a distortion strains the crystal by up to 0.5% and shifts atoms by up to 0.03 Å, which is averaged out in the structure that is given."]}, "run_times": {"this_property": ["HSE06 single point with band energies (20 atoms, 45 k-points, bands at 9 k-points, spin-polarised): 49 s on 16 vCPUs (AMD EPYC)."]}}